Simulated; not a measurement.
{"formula": "AgGeSbO5", "space_group": "C2/c", "property": "point defect", "of": {"defect": "Al on Ge's site"}, "method": {"name": "r²SCAN supercell at one k-point, searched from several starting structures in PBEsol, relaxed in VASP, given its energies by single points in our DFT code, corrected for its size, and set against HSE06's band edges", "program": "VASP 6.6.1 for the supercells' structures, with our DFT code for their energies, our DFT code for the band edges and the permittivity, and pydefect 0.10.1 for the correction", "known_error": "Twenty-four acceptors' levels were 0.26 eV from measured ones on average, and mostly too deep, and localised holes were up to 0.8 eV too deep; formation energies were 0.5 eV off for Schottky and Frenkel pairs, nearly all in halides, and a like calculation of neutral oxygen vacancies was 0.8 eV off. All those tests but the oxygen vacancies' had VASP's energies for the supercells, and not our DFT code's. The cells weren't relaxed again in our DFT code, which would usually change the energies only slightly. A capture's relaxation and emission peak are more sensitive to that."}, "notes": ["Charges from +1 to −1 were calculated, in a supercell of 80 atoms whose images lie 10.3 Å apart. There, at one mean-value k-point, away from Γ, VASP relaxed eight defect structures with PBEsol, and then, with r²SCAN, the best at each charge that the defect held. A relaxation stops, often at its first step in the second functional, once it is predicted to gain under 4 meV more in the first or 8 meV in the second, and that gain is counted. One that runs out of steps may have up to 50 meV left. The size correction (after Kumagai and Oba) uses a static permittivity of 9.2 to 12.0 by axis.", "O₂ is taken as no richer than at 1000 K and 1 bar, and all else is at 0 K.", "Only the nearest neighbours are listed, so longer bonds may be left out.", "The remaining notes are on the crystal's structure and ground state.", "r²SCAN puts Cu's and Ag's filled d levels too high, so such a compound's gap is typically 0.8 to 1.5 eV too narrow, and can close."], "caution": "Some of these results are doubtful; see the notes after them.", "values": {"host_band_gap_eV": 2.1, "stable_charges": [0, -1], "further_charges_may_be_stable": true, "transition_levels": [{"charges": "0/-1", "above_valence_band_eV": 1.1, "below_conduction_band_eV": 1.01, "kind": "hole localised at the defect"}], "formation_energy_with_fermi_level_at_valence_band_top_eV": {"0": 1.27, "-1": 2.37}, "formation_energy_with_fermi_level_in_mid_gap_eV": 1.27, "growth_for_these_energies": {"favours_the_defect": "most", "chemical_potentials_from_elements_at_0_K_eV": {"Al": -7.13, "Ge": -3.25}, "in_equilibrium_with": ["the phases into which the crystal would decompose, in its place", "elemental Ag", "O₂ gas at 1000 K and 1 bar", "solid GeO₂ from the Materials Project", "solid AgSbO₃ from the Materials Project", "solid AlGeSbO₆ from our own calculations"]}, "unpaired_electrons": {"0": 1, "-1": 0}, "capture_of_a_carrier": {"charge_before": 0, "captures": "electron", "zero_phonon_line_eV": 1.01, "relaxation_energy_eV": 0.75, "mean_phonon_energy_meV": 58, "huang_rhys_factor": 13.1, "classical_barrier_to_nonradiative_capture_eV": 0.02, "emission_peak_if_radiative_eV": null, "emission_width_at_300_K_eV": null}}, "structure": {"cell": {"a": 6.84, "b": 8.999, "c": 7.301, "beta": 115.1}, "sites": [["Ag", "4e", 0, 0.3361, 0.25], ["Ge", "4e", 0, 0.6876, 0.25], ["Sb", "4a", 0, 0, 0], ["O", "4e", 0, 0.0754, 0.25], ["O", "8f", 0.1061, 0.2003, 0.6164], ["O", "8f", 0.1964, 0.4319, 0.9195]], "relaxed_in": "r²SCAN", "starting_structure": "a calculated one from the Alexandria database"}, "ground_state": {"method": "r²SCAN", "program": "our DFT code", "energy_above_hull_meV_per_atom": 17, "magnetic_order": "none"}, "notes_on_the_results": {"notes": ["Aligned by the mean electrostatic potential, HSE06's valence-band top lies 0.96 eV below r²SCAN's, and its conduction-band bottom 0.36 eV above r²SCAN's, whose gap is 0.79 eV with the supercell's settings. These values leave out spin–orbit coupling, which narrows the ground state's gap by 0.05 eV. Unless it is said below, a deep level stays put while those edges move, so its depth changes by that edge's shift.", "The formation energies and levels are from single points in our DFT code with r²SCAN, at the same k-point, on the structures that VASP relaxed: the perfect cell's and the defect's at a charge of −1, and also as the trapped hole distorts it. The elements' energies are our DFT code's too, as the chemical potentials are. The structures, the spins, the orbitals that decide which states count and the relaxation that follows a capture are VASP's. So are r²SCAN's own gap and band edges above, and the energy by which the perfect crystal traps a carrier, which therefore compares only roughly with the energies here.", "At the level (0/−1) the hole is localised on a single Ag (one with 5 O neighbours). Its energy is taken from the orbital that it empties, in the distorted cell with that orbital filled, since r²SCAN would spread it out, and moves with the valence-band top from r²SCAN to HSE06. It isn't known whether the defect can turn positive, since no starting structure put a second hole into the first one's distortion.", "At a charge of −1, it has 4 O at 1.75 Å, where Ge had 4 O at 1.76 Å. At a charge of 0 the defect has the localised hole. 72% of its orbital is on one Ag, with 8% on one O nearby. The Ag's 5 bonds to O, of 2.35 to 2.54 Å, change by between −0.22 and +0.13 Å. The Ag moves 0.19 Å relative to those neighbours.", "These energies put the crystal 17 meV per atom above its competing phases of other formulas, which is within the functional's error, so it is taken as level with them, which narrows the chemical potentials' range or fixes them.", "At a charge of 0 the defect can capture an electron from the conduction-band bottom, which frees 1.01 eV. The atoms then move, by 2.9 amu^½ Å in mass-weighted distance, and give 0.75 eV to phonons, so the emission peaks at 0.25 eV. Of that relaxation, 0.27 eV is the correction for the cell's size, mostly for the ions' polarisation beyond it. The motion and its forces are only those within the cell. By the forces that set off that motion, the phonons' mean energy is 58 meV, and so the Huang–Rhys factor is 13. That makes the band 0.49 eV wide at half its height in the cold, and 0.55 eV at 300 K. The two states' parabolas cross 0.02 eV up, which is the classical barrier to capture without light. Any error in HSE06's gap passes into these energies. Stiff modes rule the phonons' mean energy, so the Huang–Rhys factor is a lower bound. By these energies so much of what the capture frees goes to phonons that it would hardly give light, so its peak and width are only for information. In our tests in GaN, this method's emission peaks were 0.15 to 0.9 eV too low.", "By this method a hole also traps itself in the perfect crystal, by 0.65 eV, so no more than the rest of its depth binds it to the defect."]}, "run_times": {"this_property": ["Our DFT code, r²SCAN single point (16 atoms, 48 k-points): 9 s on 4 vCPUs (Intel Xeon).", "Our DFT code, HSE06 single point with band energies (16 atoms, 84 k-points, bands at 2 k-points): 87 s on 16 vCPUs (AMD EPYC).", "Our DFT code, r²SCAN single point with band energies (16 atoms, 100 k-points, bands at 4 k-points): 13 s on 4 vCPUs (Intel Xeon).", "Our DFT code, r²SCAN DFPT Γ-point phonons, permittivity and Born charges with their ground state (16 atoms, 120 k-points, further k-points of its own for the field's response): 1.9 min on 16 vCPUs (AMD EPYC).", "pydefect, finite-size charge corrections, 14 runs: 2 to 3 s each on 4 vCPUs, summing to 36 s.", "Our DFT code, r²SCAN single point, 3 runs (80 atoms, 1 k-point): from 22 s to 33 s (both of those: charged cell) on 4 vCPUs (Intel Xeon), summing to 87 s.", "Our DFT code, r²SCAN single point with band energies (16 atoms, 100 k-points, bands at 15 k-points): 34 s on 4 vCPUs (Intel Xeon).", "Its runs, timed or not, include those on the perfect crystal, and any on an element, but not those behind its hull of competing phases."]}}